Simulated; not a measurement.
{"series": "Loss of hfac from Ga(hfac)Z2 as a radical, in the gas", "what_changes": "the ligand Z, which stays", "about": "These values are gathered from the members' own records, and the series may have further members that aren't given here. A pair of members is compared in the methods that have both. The methods disagree on it if two put it in opposite orders, each by more than any stated margin, and it's otherwise too close to tell if one is within that margin. Signs are counted likewise. A percentage is null where the mean size is within the margin. Agreement between methods doesn't show that they're right.", "quantities": [{"quantity": "the reaction's enthalpy at 298 K, in kJ/mol", "methods_and_checks": ["Single points, in Gaussian bases, on PBE0-D3(BJ) structures, with shared vibrational and spin–orbit terms. CCSD(T) is in a triple-zeta basis, with MP2's correction to quadruple zeta. A member may never have been made. The check that follows covers only the members that are marked as within it. On 36 measured main-group bond enthalpies (nearly all to H, halogens or alkyls, and none of them to Ga or In), ωB97M-V is off by a mean of 10 kJ/mol (3.1%), and passes the marks that were set beforehand."], "members": [{"member": "GaMe2(hfac) (Z = Me)", "ωB97M-V": 473.7, "PBE0-D3(BJ)": 466.7, "r²SCAN-D4": 469.7, "ωB97M(2)": 482.8, "CCSD(T)": 480.7}, {"member": "GaCl2(hfac) (Z = Cl)", "ωB97M-V": 423.3, "PBE0-D3(BJ)": 416.8, "r²SCAN-D4": 418.9, "ωB97M(2)": 436.2, "CCSD(T)": 436.6}, {"member": "Ga(hfac)3 (Z = hfac, hexafluoroacetylacetonato)", "ωB97M-V": 398.6, "PBE0-D3(BJ)": 372.9, "r²SCAN-D4": 375.8, "ωB97M(2)": 405.1}], "agreement": {"margin": 4.0, "all methods": {"on_each_member's_sign": {"agree": 3, "disagree": 0}, "on_each_pair's_order": {"agree": 3, "disagree": 0}}, "PBE0-D3(BJ) against ωB97M-V": {"on_each_member's_sign": {"agree": 3, "disagree": 0}, "on_each_pair's_order": {"agree": 3, "disagree": 0}, "mean_difference": -13.1, "mean_absolute_difference_as_percent_of_the_mean_size": 3.0, "mean_absolute_difference_in_changes_between_members_as_percent_of_their_mean_size": 25.6}, "r²SCAN-D4 against ωB97M-V": {"on_each_member's_sign": {"agree": 3, "disagree": 0}, "on_each_pair's_order": {"agree": 3, "disagree": 0}, "mean_difference": -10.4, "mean_absolute_difference_as_percent_of_the_mean_size": 2.4, "mean_absolute_difference_in_changes_between_members_as_percent_of_their_mean_size": 25.0}, "ωB97M(2) against ωB97M-V": {"on_each_member's_sign": {"agree": 3, "disagree": 0}, "on_each_pair's_order": {"agree": 3, "disagree": 0}, "mean_difference": 9.5, "mean_absolute_difference_as_percent_of_the_mean_size": 2.2, "mean_absolute_difference_in_changes_between_members_as_percent_of_their_mean_size": 8.5}, "CCSD(T) against ωB97M-V": {"on_each_member's_sign": {"agree": 2, "disagree": 0}, "on_each_pair's_order": {"agree": 1, "disagree": 0}, "mean_difference": 10.2, "mean_absolute_difference_as_percent_of_the_mean_size": 2.3, "mean_absolute_difference_in_changes_between_members_as_percent_of_their_mean_size": 12.5}}}]}